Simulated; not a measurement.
{"formula": "LiAcPu2N4", "space_group": "Cmcm", "property": "band gap", "method": {"name": "HSE06, without phonons or spin–orbit coupling", "program": "dft", "known_error": "We have no test on such magnets, and in our tests on four magnetic dioxides of actinides HSE06 missed the measured gap by 0.3 eV on average."}, "notes": ["HSE06 with spin–orbit coupling isn't set up here for magnets.", "Spin–orbit coupling, which is left out, splits a partly filled f shell, and may change this gap markedly.", "Coordinates of k are in the reciprocal axes of the conventional cell.", "The remaining notes are on the crystal's structure and ground state.", "A partly filled 5f shell has several states in r²SCAN, and a calculation can end in one that is up to 0.1 eV per atom above the lowest, with another gap and another ranking of the magnetic orders. In our tests, r²SCAN's volumes for metals with moments on plutonium ran from 6% too small to 10% too large.", "The ground state's moments on plutonium are the spins alone, without the orbital moments that spin–orbit coupling brings. The real moments on plutonium, and their order, may be quite different, and in many such metals they vanish.", "DFT can miss strong correlation in the 5f bands of plutonium, so the real states at the Fermi level may be quite different.", "r²SCAN can give a metal moments that are too large, or that the real one lacks, and can choose the wrong order."], "values": {"band_gap_eV": 0.5, "gap_type": "direct", "valence_top_at": "zone-boundary point k = (0, 1, 0)", "conduction_bottom_at": "zone-boundary point k = (0, 1, 0)", "least_direct_gap_eV": 0.5, "band_gap_with_spin_orbit_eV": null}, "structure": {"cell": {"a": 3.555, "b": 11.583, "c": 11.454}, "sites": [["Li", "4c", 0, 0.1666, 0.25], ["Ac", "4c", 0, 0.8965, 0.25], ["Pu", "8f", 0, 0.3674, 0.5583], ["N", "4a", 0, 0, 0], ["N", "4c", 0, 0.5669, 0.25], ["N", "8f", 0, 0.263, 0.1083]], "relaxed_in": "r²SCAN", "starting_structure": "a calculated one from the Alexandria database"}, "ground_state": {"method": "r²SCAN", "program": "dft", "energy_above_hull_meV_per_atom": 0, "band_gap_eV": 0.0, "band_gap_with_spin_orbit_eV": 0.0, "magnetic_order": "ferromagnetic"}, "notes_on_the_results": {"notes": ["Both edges belong to the majority spin."]}, "run_times": {"this_property": ["HSE06 single point with band energies, 3 runs (16 atoms, 40 k-points, spin-polarised): from 12 min to 18 min (both of those: bands at 7 k-points) on 32 vCPUs (Intel Xeon), summing to 43 min.", "PBEsol+U single point, 2 runs (16 atoms, 12 k-points, spin-polarised): 51 s each on 4 vCPUs (Intel Xeon).", "PBEsol+U search for the lowest filling of the orbitals (16 atoms, 12 k-points, spin-polarised, light settings): 3.9 min on 4 vCPUs (Intel Xeon).", "Together these used 23 vCPU-hours."]}}